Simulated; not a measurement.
{"formula": "BaCuAs2", "space_group": "Cmcm", "property": "orbital make-up of the electronic states", "method": {"name": "r²SCAN, with Löwdin's projections of the states", "program": "our DFT code", "known_error": "In our tests on 61 crystals, our DFT code and VASP agreed within 0.05 eV on a centre and 1 point on a share nine times in ten, but another choice of orbitals often changes a share by 10 to 60% of itself, and typically moves a centre by 0.1 eV, or by 0.3 for an early metal's d and 0.7 for a metal's p."}, "notes": ["Our DFT code projects the states on free atoms' orbitals, made orthogonal by Löwdin's method, and our own script averages over energy, so counts and shares are approximate.", "A shell's centre is the mean energy of the middle 80% of its filled states, over all its element's atoms, and its marks are the means around their 10% and 90% points. Its count includes its share of the bonds, so a formally empty shell has one too.", "Energies are from the Fermi level, and states are counted down to −12 eV, or −17 for Ba 5p, As 4s and As 4p. A shell may have gaps between its marks, so its centre is a mean and needn't be a level. Weight in a distant band can pull a mark far out, and the centre too.", "Densities of states are of both spins, and are converged to about 5%, except beside narrow peaks and in dips. Those at the Fermi level are averaged over about 0.1 eV, so beside a steep edge they take in its tail.", "The rest of the states lies in shells that aren't named, such as most elements' outer s, or in no orbital, as between the atoms. Most metals' empty p shells aren't projected on, so their neighbours' counts and shares take in part of that weight.", "The empty d shell of Ba is projected on for the shares, and not for the counts.", "The d shell of Ba is wide enough to take in part of the neighbours' states, so its weight at the Fermi level can be too high.", "These states are calculated without spin–orbit coupling, which would split Ba 5p."], "structure": {"cell": {"a": 4.713, "b": 17.069, "c": 4.543}, "sites": [["Ba", "4c", 0, 0.1051, 0.25], ["Cu", "4c", 0, 0.3128, 0.25], ["As", "4c", 0, 0.463, 0.25], ["As", "4c", 0, 0.7501, 0.25]], "relaxed_in": "r²SCAN", "starting_structure": "a calculated one from the Alexandria database"}, "values": {"filled_shells": {"Ba 5p": {"electrons_per_atom": 6.0, "centre_eV": -13.44, "lower_mark_eV": -13.9, "upper_mark_eV": -12.0}, "Cu 3d": {"electrons_per_atom": 9.7, "centre_eV": -3.09, "lower_mark_eV": -4.0, "upper_mark_eV": -2.0}, "As 4s": {"electrons_per_atom": 1.8, "centre_eV": -10.79, "lower_mark_eV": -13.1, "upper_mark_eV": -5.8}, "As 4p": {"electrons_per_atom": 4.1, "centre_eV": -2.96, "lower_mark_eV": -6.4, "upper_mark_eV": -0.7}}, "states_at_the_fermi_level_per_eV_per_atom": 0.28, "mean_states_per_eV_per_atom_in_ranges_from_the_fermi_level": {"−1.5 to 0 eV": 0.46, "−0.3 to 0 eV": 0.35, "0 to 0.3 eV": 0.28, "0 to 1.5 eV": 0.3}, "shares_at_the_fermi_level_percent": {"As 4p": 66, "Cu 3d": 13, "Ba 5d": 11, "As 4s": 5, "the rest": 5}, "states_at_the_fermi_level_per_eV_per_atom_of_its_element": {"Ba 5d": 0.12, "Cu 3d": 0.14, "As 4s": 0.03, "As 4p": 0.37}}, "ground_state": {"method": "r²SCAN", "program": "our DFT code", "energy_above_hull_meV_per_atom": 20, "magnetic_order": "none"}, "notes_on_the_results": {"notes": ["Within 1.5 eV of the Fermi level the density of states, per eV and atom and averaged over about 0.1 eV, is highest (0.67) at the lower end of that range. Within 1.5 eV of the Fermi level it is lowest (0.23) at +0.50 eV."]}, "run_times": {"this_property": ["Our DFT code, r²SCAN single point with density of states, 2 runs (8 atoms, 8×8×8 k-mesh, 15×15×15 k-mesh for the density of states): 33 to 43 s each on 16 vCPUs (AMD EPYC).", "Of these, the runs added for the analysis of the shells (methods run: r²SCAN) used 11 vCPU-minutes.", "Of these, the runs added for the analysis of the Fermi level (methods run: r²SCAN) used 8.8 vCPU-minutes.", "A calculation may also rest on runs that weren't added for it."]}}